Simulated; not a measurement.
{"formula": "Mg2UMoO6", "space_group": "R3", "property": "magnetic ground state among collinear orders", "method": {"name": "r²SCAN+U (U = 1 eV on uranium and 2.7 eV on Mo)", "program": "dft", "known_error": "On oxides and halides of Ce and uranium we have tested it on only two measured magnets, which are too few to give its error."}, "notes": ["The moments are spins alone, and a site's is that within a sphere whose radius is about 0.4 of its atom's shortest bond. That holds only a third to three quarters of a 4d or 5d ion's spin.", "The values with spin–orbit coupling rest on a further run, with no atom moved and the spins started along c. All the others leave it out. A small change in an actinide's spin doesn't show that the coupling matters little.", "The moments on uranium are the spins alone, without the orbital moment, which opposes the spin and is usually as large or larger. The real moments on uranium, and their order, may be quite different, or they may vanish.", "The gap in r²SCAN+U may be too narrow, but a U on Mo or W can also open a gap in a crystal that is really a metal."], "caution": "Some of these results are doubtful; see the notes after them.", "structure": {"cell": {"a": 5.373, "c": 14.412}, "sites": [["Mg", "3a", 0, 0, 0], ["Mg", "3a", 0, 0, 0.4986], ["U", "3a", 0, 0, 0.2078], ["Mo", "3a", 0, 0, 0.7044], ["O", "9b", 0.0049, 0.7003, 0.1077], ["O", "9b", 0.0111, 0.3046, 0.6079]], "relaxed_in": "r²SCAN+U (U = 1 eV on uranium and 2.7 eV on Mo)", "starting_structure": "a calculated one from the Alexandria database"}, "values": {"magnetic_order": "ferromagnetic", "kind_of_order_is_decided_in_this_method": true, "net_moment_μB_per_formula_unit": 4.0, "magnetisation_T": 0.39, "site_moments_μB": {"U": 1.02, "Mo": 1.73}, "with_spin_orbit": {"sizes_of_spin_moments_μB": {"U": 0.95, "Mo": 1.73}, "net_spin_moment_μB_per_formula_unit": 3.94}, "without_it_on_the_same_k_points": {"sizes_of_spin_moments_μB": {"U": 1.02, "Mo": 1.73}, "net_spin_moment_μB_per_formula_unit": 4.0}, "list_of_orders": [{"order": "parallel spins", "energy_meV_per_magnetic_atom": 0}, {"order": "spins opposed in 1/6 of the Mo–U pairs at 3.89 Å and 1/6 at 3.95 Å", "energy_meV_per_magnetic_atom": 7.5}, {"order": "spins opposed in 1/3 of the Mo–U pairs at 3.89 Å and 1/3 at 3.95 Å", "energy_meV_per_magnetic_atom": 14.3}, {"order": "spins opposed in none of the Mo–U pairs at 3.89 Å and all at 3.95 Å", "energy_meV_per_magnetic_atom": 22}, {"order": "spins opposed in all of the Mo–U pairs at 3.89 Å and none at 3.95 Å", "energy_meV_per_magnetic_atom": 22}, {"order": "Mo opposed to U (spins opposed in all of the Mo–U pairs at 3.89 Å and all at 3.95 Å) (0.8 μB on U)", "energy_meV_per_magnetic_atom": 43}]}, "ground_state": {"method": "r²SCAN+U", "program": "dft", "energy_above_hull_meV_per_atom": 43}, "notes_on_the_results": {"notes": ["By their coarse meshes of k-points, the list's energies can be several meV off.", "This is the lowest state found from ten collinear starts. The list's distances and energies, per U or Mo atom, are from rougher runs with fewer k-points, on the structure relaxed from parallel spins. With the two compared states relaxed and with the full k-points, the best other state of short period (spins opposed in 1/3 of the pairs at 3.89 Å and 1/3 at 3.95 Å) lies 14.0 meV per U or Mo atom higher. An order that turns over less often, as with two layers up and two down, or unevenly, as with one spin in four, lies closer to parallel spins, at +7.4 meV per U or Mo atom with the full k-points, but isn't counted as the best other state. The list leaves out further states, from +22 up.", "The electrons with a U may settle in several states, and this is the lowest that a search found in this cell."]}}